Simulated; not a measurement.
{"material": "amorphous Hf₈₀Zr₂₀ oxide", "family": "amorphous high-κ oxides", "design": {"base": "Hf", "second": "Zr", "second_percent": 20, "third": null, "third_percent": 0, "fourth": null, "fourth_percent": 0, "nitrogen": 0}, "nominal_atomic_percent": {"Hf": 26.67, "O": 66.67, "Zr": 6.67}, "method": "One cell of this glass, which learned potentials quenched from the melt and DFT then relaxed. One cell's values scatter about the glass's. Springs kept the hot anions from pairing. So fast a quench leaves more disorder than a real glass has, and the composition may really crystallise or unmix. VASP then calculated the cells in r²SCAN+rVV10 at one k-point, without spin. A cell counts as relaxed if no force is over 0.15 eV/Å. A learned potential proposes how the ions follow a strain or a field, and directions in which it slides are pinned. That can leave one cell's modulus a fifth too high. The moduli are Voigt's averages, an upper bound. Neighbours are counted within 1.32 times the cation's usual distance to its three nearest anions, and their means are over the cations. The mean bond length averages each kind of bond's median. The formation energy is from the elements' crystals and molecules, whose runs had their own cutoff and k-meshes, with no correction. The electrons' responses are plain r²SCAN's. The spectrum is of independent electrons on a finer mesh, with the empty bands raised by HSE06's shift. Tauc's line is fitted where α is 30,000 to 200,000 per cm, and no gap is given where it ends well below the cells' lowest transitions. The index is at 633 nm, from ε∞ in a finite field, with that spectrum's dispersion.", "check_against_measurements": {"summary": "Against measurements on dense films and bulk glasses of oxides and oxynitrides, this method's mean error, and its root-mean-square error in a change, were: density 1% low and 5% (45 cases); Young's modulus 18% low and 21% (29 cases); index 1% high and 3% (34 cases); dielectric constant κ 3% low and 37% (76 cases); Tauc gap 13% low and 23% (31 cases, and 1 with no value). Over amorphous materials of all sorts, they were 1% high and 2% for 50 bond lengths, and 1% high and 13% for 53 coordination numbers. No formation energy or thermal conductivity was compared.", "properties": {"density": {"bar": "met", "least_change_taken_as_resolved": "12%"}, "Young's modulus": {"bar": "missed, with an error in a change of 21% (23% among films), against a bar of 11% and 64% for predicting no change", "least_change_taken_as_resolved": "26%"}, "refractive index": {"bar": "missed, with an error in a change of 4.1% among films, against a bar of 3.5% and 19% for predicting no change", "least_change_taken_as_resolved": "7%"}, "dielectric constant κ": {"bar": "missed, with an error in a change of 37% (45% among films), against a bar of 15% and 90% for predicting no change", "least_change_taken_as_resolved": "57%"}, "Tauc gap": {"bar": "missed, with an error in a change of 23%, against a bar of 9% and 39% for predicting no change", "least_change_taken_as_resolved": "26%"}, "mean bond length": {"bar": "missed, with an error in a change of 2.7% among films, against a bar of 2% and 22% for predicting no change", "least_change_taken_as_resolved": "4%"}, "mean coordination number": {"bar": "missed, with an error in a change of 13% (15% among films), against a bar of 10% and 69% for predicting no change", "least_change_taken_as_resolved": "17%"}}}, "atoms_in_the_cell": {"Hf": 27, "O": 68, "Zr": 7}, "density_g_per_cm3": 8.686, "youngs_modulus_gpa": 158.992, "mean_coordination": 6.471, "mean_bond_length_angstrom": 2.113, "formation_energy_ev_per_atom": -3.703, "static_dielectric_constant": 19.363, "refractive_index": 2.116, "tauc_gap_ev": 5.307, "bulk_modulus_gpa": 132.399, "shear_modulus_gpa": 61.158, "electronic_dielectric_constant": 4.343, "hse06_gap_between_levels_at_gamma_ev": 4.952, "failures": [], "structure_from_the_learned_potential": {"cubic_cell_side_angstrom": 10.801, "positions_angstrom": {"Hf": [[1.49, 1.942, 0.971], [10.264, 7.345, 0.468], [9.174, 7.087, 6.717], [6.518, 6.717, 3.881], [0.685, 10.148, 10.206], [2.256, 2.95, 7.59], [7.53, 5.681, 0.332], [5.249, 1.124, 7.073], [4.792, 4.006, 5.496], [10.532, 5.051, 8.803], [1.064, 8.942, 7.133], [10.192, 7.516, 3.957], [7.639, 9.35, 1.227], [2.961, 4.089, 2.751], [7.207, 3.747, 2.971], [10.502, 3.561, 5.407], [2.506, 4.977, 10.563], [4.421, 7.402, 0.94], [2.419, 0.959, 4.71], [8.89, 2.047, 0.301], [4.295, 8.805, 6.535], [3.854, 10.507, 9.69], [1.905, 5.88, 5.467], [10.419, 4.302, 2.383], [8.262, 9.705, 8.854], [5.109, 5.949, 8.84], [9.803, 1.439, 8.214]], "O": [[8.439, 10.34, 4.046], [3.907, 0.367, 3.348], [10.356, 6.267, 2.216], [10.333, 2.238, 1.89], [6.897, 9.464, 10.289], [4.937, 10.121, 8.011], [10.541, 5.913, 5.274], [3.523, 6.633, 9.978], [1.421, 2.475, 5.554], [2.17, 2.111, 2.9], [10.365, 8.583, 5.74], [8.654, 0.35, 1.404], [3.878, 2.128, 5.939], [0.845, 0.013, 1.507], [8.633, 4.074, 1.264], [10.667, 1.367, 10.308], [9.144, 6.086, 10.02], [9.052, 4.022, 3.89], [3.563, 5.299, 4.32], [0.885, 1.542, 7.772], [2.283, 0.676, 10.441], [4.934, 0.953, 0.122], [6.981, 1.856, 3.492], [9.554, 9.14, 10.502], [3.962, 4.254, 9.239], [10.201, 8.91, 2.51], [3.148, 4.621, 6.619], [9.075, 2.684, 6.665], [2.589, 10.133, 6.135], [3.584, 8.504, 2.657], [6.495, 2.476, 6.058], [8.286, 7.4, 1.211], [6.488, 2.811, 1.023], [6.342, 2.129, 8.548], [5.794, 4.781, 7.146], [4.062, 9.121, 0.188], [2.471, 7.554, 6.47], [5.966, 6.798, 10.53], [3.515, 3.082, 0.806], [6.637, 4.518, 9.591], [2.097, 9.458, 8.848], [9.875, 1.638, 4.542], [5.035, 7.44, 7.643], [8.209, 0.239, 7.121], [0.77, 6.02, 10.303], [8.328, 0.866, 9.6], [9.264, 3.312, 9.219], [0.02, 7.147, 7.895], [3.336, 5.729, 1.568], [1.405, 7.491, 3.874], [4.76, 3.223, 3.352], [1.215, 8.463, 0.591], [1.284, 4.044, 1.255], [8.239, 7.182, 4.685], [1.379, 3.75, 9.31], [6.479, 4.846, 4.59], [5.409, 10.419, 5.521], [6.099, 8.077, 2.354], [6.19, 10.528, 2.207], [3.821, 1.714, 8.501], [1.072, 10.478, 3.957], [5.206, 7.868, 4.891], [10.385, 10.108, 8.34], [6.514, 5.515, 2.152], [0.68, 4.445, 6.997], [8.805, 5.251, 7.435], [1.103, 4.413, 3.866], [7.912, 8.144, 7.724]], "Zr": [[5.163, 2.803, 10.06], [5.252, 1.514, 2.126], [8.047, 1.068, 5.247], [1.665, 9.067, 2.521], [7.439, 3.703, 7.686], [10.036, 0.285, 2.994], [5.105, 9.542, 3.573]]}}, "structure_relaxed_by_dft": {"cubic_cell_side_angstrom": 10.776, "positions_angstrom": {"Hf": [[1.483, 1.945, 0.954], [10.242, 7.327, 0.467], [9.148, 7.076, 6.685], [6.502, 6.705, 3.87], [0.672, 10.136, 10.186], [2.251, 2.93, 7.571], [7.51, 5.668, 0.332], [5.249, 1.118, 7.05], [4.785, 3.997, 5.485], [10.51, 5.037, 8.785], [1.051, 8.909, 7.123], [10.17, 7.5, 3.932], [7.639, 9.322, 1.246], [2.954, 4.092, 2.748], [7.181, 3.739, 2.969], [10.456, 3.565, 5.408], [2.503, 4.97, 10.536], [4.413, 7.39, 0.941], [2.409, 0.967, 4.699], [8.841, 2.052, 0.308], [4.286, 8.788, 6.514], [3.84, 10.48, 9.663], [1.899, 5.869, 5.46], [10.398, 4.287, 2.39], [8.215, 9.681, 8.836], [5.099, 5.936, 8.825], [9.787, 1.425, 8.2]], "O": [[8.398, 10.292, 4.014], [3.904, 0.364, 3.342], [10.363, 6.251, 2.211], [10.305, 2.245, 1.871], [6.869, 9.435, 10.291], [4.939, 10.095, 7.99], [10.518, 5.897, 5.263], [3.515, 6.625, 9.956], [1.395, 2.463, 5.552], [2.17, 2.112, 2.895], [10.347, 8.569, 5.723], [8.634, 0.355, 1.399], [3.863, 2.125, 5.917], [0.845, 0.021, 1.496], [8.616, 4.082, 1.268], [10.636, 1.364, 10.279], [9.121, 6.073, 9.99], [9.02, 4.024, 3.893], [3.558, 5.296, 4.312], [0.904, 1.502, 7.768], [2.282, 0.681, 10.416], [4.928, 0.948, 0.111], [6.961, 1.848, 3.482], [9.521, 9.113, 10.477], [3.949, 4.241, 9.213], [10.171, 8.892, 2.485], [3.137, 4.606, 6.608], [9.053, 2.659, 6.658], [2.599, 10.114, 6.112], [3.594, 8.465, 2.668], [6.473, 2.486, 6.033], [8.277, 7.36, 1.234], [6.501, 2.786, 1.006], [6.339, 2.114, 8.523], [5.776, 4.78, 7.131], [4.02, 9.11, 0.209], [2.471, 7.54, 6.458], [5.957, 6.791, 10.503], [3.512, 3.075, 0.806], [6.623, 4.504, 9.569], [2.09, 9.452, 8.827], [9.834, 1.631, 4.521], [5.006, 7.423, 7.63], [8.151, 0.222, 7.108], [0.775, 6.008, 10.276], [8.314, 0.857, 9.581], [9.239, 3.305, 9.202], [0.029, 7.127, 7.871], [3.331, 5.722, 1.564], [1.407, 7.476, 3.866], [4.766, 3.23, 3.336], [1.216, 8.446, 0.59], [1.287, 4.046, 1.257], [8.229, 7.159, 4.672], [1.375, 3.725, 9.299], [6.467, 4.842, 4.59], [5.43, 10.414, 5.501], [6.104, 8.063, 2.342], [6.172, 10.51, 2.179], [3.822, 1.707, 8.48], [1.069, 10.458, 3.944], [5.212, 7.857, 4.888], [10.339, 10.078, 8.32], [6.478, 5.498, 2.144], [0.676, 4.427, 6.991], [8.795, 5.23, 7.396], [1.101, 4.393, 3.869], [7.886, 8.102, 7.718]], "Zr": [[5.155, 2.791, 10.023], [5.226, 1.509, 2.107], [8.006, 1.044, 5.223], [1.68, 9.05, 2.509], [7.423, 3.701, 7.667], [10.015, 0.289, 2.98], [5.112, 9.528, 3.565]]}}, "run_times": ["melt and quench on the learned potential PET-MAD-S 1.6 (with VASP's single points, to correct its pressure), 6 runs (99 to 102 atoms): 3,767 to 12,728 s each on 4 vCPUs (AMD EPYC, Intel Xeon).", "r²SCAN+rVV10 relaxation in VASP, 6 runs (99 to 102 atoms): 471 to 1,698 s each on 16 vCPUs (AMD EPYC, Intel Xeon).", "r²SCAN response to a field in VASP, 4 runs (99 to 102 atoms): 890 to 2,166 s each on 16 vCPUs (AMD EPYC, Intel Xeon).", "r²SCAN+rVV10 force constants in VASP, 4 runs (99 to 102 atoms): 552 to 1,102 s each on 16 vCPUs (AMD EPYC).", "r²SCAN+rVV10 elastic constants in VASP, 6 runs (99 to 102 atoms): 890 to 1,618 s each on 16 vCPUs (AMD EPYC).", "HSE06 levels in VASP, 4 runs (99 to 102 atoms): 290 to 377 s each on 16 vCPUs (AMD EPYC).", "r²SCAN optical spectrum in VASP, 4 runs (99 to 102 atoms): 719 to 935 s each on 16 vCPUs (AMD EPYC)."]}